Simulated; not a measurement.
{"formula": "Sc3Ni6Zn2", "space_group": "Im-3m", "property": "optical response and colour of a metal", "method": {"name": "r²SCAN", "program": "dft", "known_error": "In our tests on 21 metals, its reflectance near 633 nm missed the measured one by 4 percentage points in the median, but by 19 to 28 in copper, TiN and AuAl₂, and in an earlier test by 38 in VN."}, "notes": ["The spectrum is that of independent particles, without local fields or spin–orbit coupling. The free electrons' damping isn't calculated, but taken as 0.1 eV. The transitions between bands are smeared by 0.1 eV, and their lifetimes, which would smooth peaks and dips, are left out.", "A reflectance is a flat surface's at normal incidence, and the colour is that of its mirror reflection in daylight. They and ε are means over polarisations. The film is free-standing and has that mean ε, and the sunlight is AM1.5G. The sphere is far smaller than the wavelength, and a value for a range is a mean over photon energy. The dip is the lowest clear local minimum from 390 to 750 nm, and its place is only rough.", "The lowest plasmon is taken as the first energy at which ε₁ rises through zero with an ε₂ under 2, or under 5 if that zero is sharp. The strongest peak of energy loss can lie far higher. Over 8 eV ε₁ often grazes zero, so the plasmon can be many eV wide, and another zero could have counted. Its energy hasn't been tested against measurement."], "structure": {"cell": {"a": 8.54}, "sites": [["Sc", "12e", 0.2945, 0, 0], ["Ni", "24h", 0, 0.3432, 0.3432], ["Zn", "8c", 0.25, 0.25, 0.25]], "relaxed_in": "r²SCAN", "starting_structure": "a calculated one from the Alexandria database"}, "values": {"unscreened_plasma_energy_of_free_electrons_eV": 2.64, "lowest_plasmon_eV": 13.23, "interband_onset_eV": null, "reflectance_percent": {"450 nm": 64, "550 nm": 60, "633 nm": 69, "650 nm": 67}, "permittivity_at_633_nm": {"ε1": -13, "ε2": 36}, "dip_in_reflectance": {"wavelength_nm": 540, "reflectance_percent": 60}, "interband_ε2": {"0.5 eV": 50, "0.75 eV": 41, "1 eV": 47, "1.25 eV": 36, "1.5 eV": 33, "2 eV": 31, "3 eV": 9.9, "5 eV": 7.1}, "plasmonic_quality_−ε1/ε2_at_633_nm": 0.36, "colour_CIELAB": {"L*": 84, "a*": 5, "b*": 0, "C*": 5}, "sunlight_absorbed_by_an_opaque_piece_percent": 38, "daylight_through_a_10_nm_film_percent": 19, "absorption_of_a_small_sphere_in_water_um2_per_um3": {"400 to 700 nm": 15, "700 to 1350 nm": 3.6}, "mean_interband_ε2_from_800_to_2500_nm": 41}, "ground_state": {"method": "r²SCAN", "program": "dft", "energy_above_hull_meV_per_atom": 0, "magnetic_order": "none"}, "notes_on_the_results": {"notes": ["The mean ε₁ first rises through zero at 0.43 eV, but with an ε₂ of 56 that is too damped to count as a plasmon. The lowest zero that is sharp, or has little loss, is the plasmon at 13.23 eV.", "Up to 8 eV, the mean ε₂ of the transitions between bands has a local peak of 11 at 3.7 eV. It is already over 1 at 0.3 eV, the lowest energy that is looked at, so no onset is given. A clear window, in which it stays under 1 just above the plasmon, is looked for only where the plasmon lies under 5 eV.", "The absorption of a small sphere of it in water has no strong, clear peak between 0.5 and 5 eV, but rises to 75 μm² per μm³ by 5 eV. The sphere's plasmon needs ε₁ near −3.5 and a small ε₂."]}, "run_times": {"this_property": ["r²SCAN single point with independent-particle optics (22 atoms, 6×6×6 k-mesh, 353 bands, k·p interpolation between the k-points): 4.5 min on 4 vCPUs (Intel Xeon)."]}}